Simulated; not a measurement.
{"formula": "Cs2CrPu3O12", "space_group": "C2/m", "property": "Bader charges", "method": {"name": "r²SCAN+U (U = 1 eV on Cr and 1 eV on Pu), with Bader's analysis of the density", "program": "our DFT code", "known_error": "In our tests on over 100 crystals, our DFT code's and VASP's mean charges of an element differed by 0.01 e in the median, and by about 0.3 e at most, in perchlorates, where our DFT code's match a calculation with all the electrons."}, "notes": ["Sites are numbered by element in the order of the structure's list, and are given only where an element's atoms differ by 0.05 e or more.", "A Bader charge is not an oxidation state: in a salt it's usually smaller, and in an alloy it also counts how the atoms share the space.", "Our own script averages the atoms' charges, and gives any maximum of the density on a bond between two like atoms of a non-metal or metalloid to those atoms.", "The values leave out spin–orbit coupling.", "The remaining notes are on the crystal's structure and ground state.", "In our tests on oxides, the gap in r²SCAN with a U missed measured ones by 0.5 eV on average, and was about as often too wide as too narrow.", "With spin–orbit coupling a gap in r²SCAN+U is usually too narrow, so it needn't be nearer the real one than the gap without.", "r²SCAN+U can choose the wrong magnetic order, or give one to a crystal that really has none.", "With a U, an order of the d orbitals can distort a crystal far more than it really does."], "caution": "The crystal's structure or ground state is in some doubt; see the notes after the results.", "values": {"mean_charges_e": {"Cs": 0.92, "Cr": 1.98, "Pu": 2.72, "O": -1.0}, "charges_of_unlike_sites_e": {"Pu1": 2.6, "Pu2": 2.78}, "mean_basin_volumes_Å3": {"Cs": 38.2, "Cr": 7.5, "Pu": 13.9, "O": 15.2}}, "structure": {"cell": {"a": 12.524, "b": 7.863, "c": 7.255, "beta": 120.5}, "sites": [["Cs", "4i", 0.3775, 0, 0.6415], ["Cr", "2a", 0, 0, 0], ["Pu", "2c", 0, 0, 0.5], ["Pu", "4e", 0.25, 0.25, 0], ["O", "4i", 0.0624, 0, 0.3108], ["O", "4i", 0.3211, 0, 0.0493], ["O", "8j", 0.1191, 0.1788, 0.0525], ["O", "8j", 0.1434, 0.2032, 0.6944]], "relaxed_in": "r²SCAN+U (U = 1 eV on Cr and 1 eV on Pu)", "starting_structure": "a calculated one from the Alexandria database"}, "ground_state": {"method": "r²SCAN+U", "program": "our DFT code", "energy_above_hull_meV_per_atom": 189, "magnetic_order": "ferromagnetic"}, "notes_on_the_results": {"notes": ["The remaining notes are on the crystal's structure and ground state.", "The crystal's relaxation began in space group R-3m with 18 atoms in the primitive cell, and didn't keep that symmetry.", "The ground state's moments on plutonium are the spins alone, without the orbital moments that spin–orbit coupling brings. The real moments on plutonium, and their order, may be quite different, or they may vanish.", "The gap depends on the magnetic order: on the k-points of the final runs in r²SCAN+U, an order with opposed spins at +8.9 meV per Cr or Pu atom has a gap about 0.3 eV wider than the given order's."]}, "run_times": {"this_property": ["Our DFT code, r²SCAN+U single point with Bader charges (18 atoms, 5×5×5 k-mesh, spin-polarised): 74 s on 16 vCPUs (Intel Xeon)."]}}